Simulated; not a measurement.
{"fragment": "CCHCO", "formula": "C3HO", "face": "Co(0001)", "about": "Part of a network of reactions for the thermal atomic layer deposition of Co on itself. The slab was cut from the crystal at rev-vdW-DF2's lattice (a = 2.478, c = 4.003 Å), and is 6.0 Å thick, with its lowest 50% of atoms held. It's a magnet in rev-vdW-DF2, with up to 1.7 μB on an atom, and the learned potentials that proposed its structures take no spin. In rev-vdW-DF2's tests of this slab with Cl, CO and an adatom, a finer k-mesh than the energies' moved an energy of adsorption by up to 0.02 eV (1.2%), a wider cell (where the site was the same) by 0.01 eV (0.7%), and more held layers by 0.02 eV (0.9%), where the percentages are of those energies' mean size. r²SCAN+rVV10 makes the clean slab a stronger magnet than rev-vdW-DF2 does (1.80 μB an atom against 1.67), and can stand apart on it: counted from CH₄ and H₂, it puts a C atom 0.67 eV higher, against at most 0.13 on the pure metals without spin.", "method": "Plane-wave PAW DFT. rev-vdW-DF2 made the structures and vibrations, from starts that learned potentials proposed, and r²SCAN+rVV10, optB88-vdW and RPBE are single points on those structures. optB88-vdW is close kin to rev-vdW-DF2, so their agreement shows little, and RPBE has no dispersion, so it binds large fragments too weakly. A star marks what is adsorbed. Each fragment is alone in its cell on a clean face, where a film that grows is crowded and rough. Energies are electronic, with no zero-point energy unless they say so. The slab is Co64, with its lowest 32 atoms held, in a cell of 0.85 nm² by 22.5 Å, with a dipole correction. Its k-mesh is 2×2 shifted for structures and 3×3 shifted for energies, which are extrapolated from a Gaussian smearing of 0.2 eV. Each energy had a search for lower electronic states. rev-vdW-DF2's also tested for a magnet, and the other methods have spin only where it found one. Free molecules and solids were relaxed in rev-vdW-DF2 too, in cells and meshes of their own, and each method has one cutoff for them and the slab. Atoms count as bonded within 1.22 times the sum of their covalent radii plus 0.1 Å, and hollows of different stacking aren't told apart. Wavenumbers are with the slab held still, so by the reduced mass the stretch of a bond to one of its atoms is too low, by up to about half where that atom is much the lighter.", "search": "The learned potential PET-MAD relaxed 112 starts, which were made by docking it at random sites. It then tried 64 changes to the lowest. Another learned potential relaxed 144 more starts. DFT relaxed 3 of the proposed structures.", "known_errors": ["Against 9 binding energies of H, O and small molecules on Ru, Rh and Ir, derived from measurements, the mean absolute error was 0.33 eV (29% of the mean size) in rev-vdW-DF2, 0.49 (43%) in r²SCAN+rVV10, 0.33 (29%) in optB88-vdW and 0.29 (25%) in RPBE. In rev-vdW-DF2, all of them were too strong. RPBE's error is mostly that of NH₃ and two alkanes, which it binds too weakly or not at all. In rev-vdW-DF2, 7 differences between them of over 0.2 eV (0.61 on average) were 25% off, and 100% had the right sign. So rev-vdW-DF2 missed our pass mark (0.2 eV and 25%, with differences under 50% off and 85% right in sign). Trends between faces are barely tested. No measured case had a halogen, a precursor or a large ligand, or was on Mo or a compound.", "A random 75 early fragments were searched again, about three times as hard and from another seed. In rev-vdW-DF2 that found a state over 0.1 eV lower (3% of a mean formation energy) in 6 of them, by at most 0.8 eV. The larger ones among them had had about 50 to 65 starts on PET-MAD, where later ones have 112."], "first_starts_that_became_something_else_on_PET-MAD": {"CHCCO*": 4, "CHC* + CO*": 1, "CCCO* + H*": 1}, "formation_energy_eV": {"reaction": "3 CH4(g) + H2O(g) → CCHCO* + 6.5 H2(g)", "rev-vdW-DF2": 4.09, "r²SCAN+rVV10": 5.01, "optB88-vdW": 4.12, "RPBE": 5.56, "range": "1.47 eV, 31% of their mean size (0.92 eV without RPBE)", "signs": "agree"}, "in_rev-vdW-DF2": {"bonded": "C to 3 Co (×2); C to 1 Co; O to 1 Co", "bonds_to_the_slab_Å": {"C1–Co(s)": [1.85, 1.86, 1.94], "C2–Co(s)": [2.12], "C4–Co(s)": [1.95, 2.12, 2.25], "O5–Co(s)": [1.99]}, "own_bonds_Å": {"C1–C2": 1.41, "C2–H3": 1.1, "C2–C4": 1.45, "C4–O5": 1.29}, "bader_charge_e": -1.08, "bader_charges_e": {"C1": -0.51, "C2": -0.07, "H3": 0.08, "C4": 0.45, "O5": -1.03}, "work_function_eV": {"clean": 5.21, "with_it": 5.16}, "d_band_centre_of_the_bonded_atoms_when_clean_eV": -1.39, "moment_of_the_cell_μB": {"clean": 106.89, "with_it": 104.06}, "largest_move_of_a_slab_atom_Å": 0.12, "wavenumbers_cm-1": "149 205 258 290 390 406 461 510 614 793 1019 1122 1285 1308 3022", "poses_and_their_eV_above_it_on_the_structures_mesh": [["C to 3 Co (×2); C to 1 Co; O to 1 Co", 0.0], ["C to 3 Co (×2); C to 1 Co; O to 1 Co", 0.14]], "structure_Å": "C1 0.00 0.00 1.20; C2 -0.28 1.09 2.05; H3 0.34 1.38 2.91; C4 -1.31 1.97 1.56; O5 -1.51 3.16 2.00; Co(s) 0.08 1.54 0.02; Co(s) 1.30 -0.69 0.08; Co(s) -1.25 -0.72 0.02; Co(s) -1.23 3.69 0.10; Co(s) -2.45 1.45 0.07"}, "run_times": ["a search for a fragment's poses with the learned potential PET-MAD (69 atoms): 298 s on 16 vCPUs (AMD EPYC).", "relaxations with a learned potential, and not DFT (69 atoms): 21 s on one shared H100.", "rev-vdW-DF2 relaxation of a slab, 4 runs (64 to 69 atoms): 82 to 678 s each on 16 vCPUs (Intel Xeon).", "rev-vdW-DF2 single point on a slab, with a search for lower electronic states, 3 runs (64 to 69 atoms): 138 to 294 s each on 16 vCPUs (AMD EPYC, Intel Xeon).", "r²SCAN+rVV10 single point on a slab, with a search for lower electronic states, 2 runs (64 to 69 atoms): 241 to 394 s each on 16 vCPUs (AMD EPYC, Intel Xeon).", "optB88-vdW single point on a slab, with a search for lower electronic states, 2 runs (64 to 69 atoms): 172 to 277 s each on 16 vCPUs (AMD EPYC, Intel Xeon).", "RPBE single point on a slab, with a search for lower electronic states, 2 runs (64 to 69 atoms): 124 to 239 s each on 16 vCPUs (AMD EPYC).", "rev-vdW-DF2 force constants of an adsorbate by finite differences in the DFT code (69 atoms): 1,304 s on 16 vCPUs (Intel Xeon)."]}